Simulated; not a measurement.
{"series": "Films of MoP (space group P-6m2) with diffuse faces", "what_changes": "the face and the current's direction", "about": "These values are gathered from the members' own records, and the series may have further members that aren't given here. A pair of members is compared in the methods that have both. The methods disagree on it if two put it in opposite orders, each by more than any stated margin, and it's otherwise too close to tell if one is within that margin. Signs are counted likewise. A percentage is null where the mean size is within the margin. Agreement between methods doesn't show that they're right.", "quantities": [{"quantity": "the resistivity at 10 nm and 295 K, in µΩ cm", "methods_and_checks": ["Plane-wave PAW DFT, on perfect crystals, each at its functional's own 0 K lattice. Each film or square line is a flawless single crystal at 295 K, with the bulk's bands, and with walls that are assumed to scatter every electron diffusely. Grain boundaries, liners, surface states and confinement are left out, so the narrowest widths only show that model's limit. It's solved in the relaxation-time approximation, in which each state takes the transport time of the nearest patch of the Fermi surface in the bulk's full Boltzmann solution for scattering by phonons. A mean is over 192 evenly spread orientations, as for long grains in series. This model passed its lab check on elemental metals' films. With diffuse faces the main method differed from 16 measured rises in resistivity of thin single-crystal films, of 6 elemental metals and nearly all from one laboratory, by 39% on average (12 too low), where our limit for passing is 50%, and gave about half of the one magnet's. It differed from 12 less certain values by a factor of 1.5 on average. An earlier study of this model missed a stricter limit on more films. Lines are unchecked. No compound has a firm check. The indices count a conventional cell whose a, b and c are 3.24, 3.24 and 3.18 Å."], "members": [{"member": "(0001), with the current along [11-20]", "r²SCAN": 18.3, "PBEsol": 17.0, "RPBE": 18.8, "r²SCAN with spin–orbit coupling": 18.4}, {"member": "(0001), with the current at right angles to [11-20]", "r²SCAN": 18.3, "PBEsol": 17.0, "RPBE": 18.8, "r²SCAN with spin–orbit coupling": 18.4}, {"member": "(10-10), with the current along [0001]", "r²SCAN": 12.0, "PBEsol": 11.2, "RPBE": 12.4, "r²SCAN with spin–orbit coupling": 12.1}, {"member": "(10-10), with the current at right angles to [0001]", "r²SCAN": 18.0, "PBEsol": 16.6, "RPBE": 18.5, "r²SCAN with spin–orbit coupling": 18.1}, {"member": "(11-20), with the current along [0001]", "r²SCAN": 12.1, "PBEsol": 11.3, "RPBE": 12.5, "r²SCAN with spin–orbit coupling": 12.2}, {"member": "(11-20), with the current at right angles to [0001]", "r²SCAN": 18.8, "PBEsol": 17.4, "RPBE": 19.3, "r²SCAN with spin–orbit coupling": 18.9}, {"member": "(10-11), with the current along [-12-10]", "r²SCAN": 18.4, "PBEsol": 17.1, "RPBE": 19.0, "r²SCAN with spin–orbit coupling": 18.5}, {"member": "(10-11), with the current at right angles to [-12-10]", "r²SCAN": 16.6, "PBEsol": 15.4, "RPBE": 17.1, "r²SCAN with spin–orbit coupling": 16.7}], "agreement": {"margin": 0.2, "all methods": {"on_each_member's_sign": {"agree": 8, "disagree": 0}, "on_each_pair's_order": {"agree": 24, "disagree": 0, "too_close_to_tell": 4}}, "PBEsol against r²SCAN": {"on_each_member's_sign": {"agree": 8, "disagree": 0}, "on_each_pair's_order": {"agree": 24, "disagree": 0, "too_close_to_tell": 4}, "mean_difference": -1.19, "mean_absolute_difference_as_percent_of_the_mean_size": 7.2, "mean_absolute_difference_in_changes_between_members_as_percent_of_their_mean_size": 8.9}, "RPBE against r²SCAN": {"on_each_member's_sign": {"agree": 8, "disagree": 0}, "on_each_pair's_order": {"agree": 24, "disagree": 0, "too_close_to_tell": 4}, "mean_difference": 0.488, "mean_absolute_difference_as_percent_of_the_mean_size": 2.9, "mean_absolute_difference_in_changes_between_members_as_percent_of_their_mean_size": 2.2}, "r²SCAN with spin–orbit coupling against r²SCAN": {"on_each_member's_sign": {"agree": 8, "disagree": 0}, "on_each_pair's_order": {"agree": 24, "disagree": 0, "too_close_to_tell": 4}, "mean_difference": 0.1, "mean_absolute_difference_as_percent_of_the_mean_size": 0.6, "mean_absolute_difference_in_changes_between_members_as_percent_of_their_mean_size": 0.0}}}]}